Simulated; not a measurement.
{"formula": "Rb2AgNp3O12", "space_group": "R-3m", "property": "relaxed structure and formation energy", "method": {"name": "r²SCAN", "program": "dft", "known_error": "On compounds of Pa to Cm in our tests, with or without rVV10, it missed over 50 measured formation enthalpies by 0.07 to 0.08 eV per atom and 147 volumes by 2.2% on average."}, "notes": ["A learned potential took the relaxation's first steps, and DFT finished it. No distortion of lower symmetry was looked for, except any that an order of spins or orbitals brings, so the crystal may be unstable against one.", "The values with spin–orbit coupling rest on a further run, with no atom moved. All the others leave it out. With Pa to Cm we haven't tested the coupling's effect on the formation energy against measurement, and it can differ much between functionals and between programs.", "The hull is built from a list of measured and predicted phases of these elements, in the same method. Most of those were relaxed by a learned potential and then loosely by DFT, which in a few left the potential's cell as it was.", "In our tests the cohesive energies of 22 transition metals missed by 0.4 eV per atom on average, and a compound carries its elements' errors in proportion.", "In our tests the cohesive energies of Th to Cm missed by up to 1 eV per atom.", "A label such as O1 counts that element's sites, in the structure's order.", "The formation energy is relative to bcc Rb, fcc Ag, α-Np and O₂ molecules.", "Our list of phases has no other structure of this formula, so none was compared.", "Neptunium has no stable isotope, so this crystal is radioactive.", "Where empty 5f levels set the gap, that in r²SCAN can be far narrower than a hybrid functional's, and we haven't tested it against measurement.", "With spin–orbit coupling a gap in r²SCAN is usually too narrow, so it needn't be nearer the real one than the gap without."], "values": {"formation_energy_eV_per_atom": -2.389, "energy_above_hull_meV_per_atom": 53, "cohesive_energy_eV_per_atom": 5.25, "band_gap_eV": 1.12, "gap_is_direct": false, "least_direct_gap_eV": 1.14, "density_g_per_cm3": 6.19, "volume_Å3_per_atom": 17.61, "magnetic_order": "none", "formation_energy_with_spin_orbit_eV_per_atom": -2.441, "band_gap_with_spin_orbit_eV": 0.63, "least_direct_gap_with_spin_orbit_eV": 0.66, "dimensions_of_bonding": 3, "is_polar": false, "nearest_neighbours_Å": {"Np–O": 1.83, "Ag–O": 2.45, "Rb–O": 3.06}, "neighbours": {"Rb": "9 O (3 at 3.06, 3 at 3.41 and 3 at 3.50 Å) [9 more O at 4.02 to 4.06 Å]", "Ag": "6 O at 2.45 Å", "Np": "6 O (2 at 1.83 and 4 at 2.10 Å, the nearest two 180° apart) [NpO₆ octahedron, uneven bonds, angles 86 to 94°]", "O1": "2 Np at 2.10 Å (145° apart) and 2 Rb at 3.41 and 3.50 Å", "O2": "1 Np at 1.83 Å, 1 Ag at 2.45 Å and 1 Rb at 3.06 Å"}, "shortest_distances_of_other_pairs_Å": {"Ag–Np": 3.66, "Rb–Rb": 3.9}, "lowest_mixture_of_other_formulas": [{"formula": "Rb2Np2O7", "space_group": "Imma", "share_of_atoms": 0.611, "formation_energy_eV_per_atom": -2.879, "structure_is_by_analogy": true}, {"formula": "Ag2NpO4", "space_group": "C2/m", "share_of_atoms": 0.194, "formation_energy_eV_per_atom": -1.798, "structure_is_from": "Alexandria"}, {"formula": "NpO3", "space_group": "I4/mcm", "share_of_atoms": 0.111, "formation_energy_eV_per_atom": -2.971, "structure_is_by_analogy": true}, {"formula": "O2", "space_group": "C2/m", "share_of_atoms": 0.083, "formation_energy_eV_per_atom": -0.028, "structure_is_from": "the Materials Project"}], "energy_above_that_mixture_meV_per_atom": 53}, "structure": {"cell": {"a": 8.03, "c": 17.025}, "sites": [["Rb", "6c", 0, 0, 0.3853], ["Ag", "3a", 0, 0, 0], ["Np", "9d", 0.5, 0, 0.5], ["O", "18h", 0.1283, 0.8717, 0.1714], ["O", "18h", 0.1605, 0.8395, 0.9407]], "relaxed_in": "r²SCAN", "before_relaxation": {"source": "a calculated one from the Alexandria database", "space_group": "R-3m", "cell": {"a": 8.051, "c": 17.927}, "sites": [["Rb", "6c", 0, 0, 0.3786], ["Ag", "3a", 0, 0, 0], ["Np", "9d", 0.5, 0, 0.5], ["O", "18h", 0.1279, 0.8721, 0.1748], ["O", "18h", 0.1553, 0.8447, 0.9371]]}}, "notes_on_the_results": {"notes": ["Through its 6 O, Ag shares corners with 6 Np. Through its 6 O, Np shares corners with 2 Ag and 4 Np (Np–O–Np 145°). That count leaves out Rb.", "No moments survive from a start with parallel spins.", "The band gap is indirect, from the zone-boundary point k = (0, 0, 1.5) to Γ. The least direct gap lies at the zone-boundary point k = (0, 0, 1.5). Here k is in the reciprocal axes of the conventional cell."]}, "run_times": {"relaxation_and_ground_state": ["The learned potential PET-OMat, first guess at the structure, which DFT may not use (18 atoms): 10 s on 4 vCPUs (AMD EPYC).", "r²SCAN single point, 3 runs (18 atoms): from 21 s (3×3×3 k-mesh) to 50 s (3×3×3 k-mesh, spin-polarised) on 4 vCPUs (Intel Xeon), summing to 1.9 min.", "r²SCAN single point (18 atoms, 3×3×3 k-mesh, spin-polarised): 61 s on 16 vCPUs (Intel Xeon).", "r²SCAN relaxation (18 atoms, 4×4×4 k-mesh, 8 steps): 71 s on 16 vCPUs (Intel Xeon).", "r²SCAN single point with band energies (18 atoms, 50 k-points, bands at 43 k-points): 12 s on 16 vCPUs (Intel Xeon).", "r²SCAN single point with band energies, 2 runs (18 atoms, 50 k-points): 27 s (bands at 11 k-points) and 32 s (bands at 14 k-points) on 4 vCPUs (Intel Xeon).", "r²SCAN+SOC single point with band energies, 2 runs (18 atoms, 3×3×3 k-mesh): 47 s (bands at 9 k-points) and 3.6 min (with a search for the band edges over many further k-points) on 16 vCPUs (Intel Xeon).", "Together these used 2.0 vCPU-hours."]}}